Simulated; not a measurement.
{"formula": "CrPSe3", "space_group": "P-1", "property": "Bader charges", "method": {"name": "r²SCAN+rVV10, with Bader's analysis of the density", "program": "our DFT code", "known_error": "In our tests on over 100 crystals, our DFT code's and VASP's mean charges of an element differed by 0.01 e in the median, and by about 0.3 e at most, in perchlorates, where our DFT code's match a calculation with all the electrons."}, "notes": ["Sites are numbered by element in the order of the structure's list, and are given only where an element's atoms differ by 0.05 e or more.", "A Bader charge is not an oxidation state: in a salt it's usually smaller, and in an alloy it also counts how the atoms share the space.", "Our own script averages the atoms' charges, and gives any maximum of the density on a bond between two like atoms of a non-metal or metalloid to those atoms.", "The remaining notes are on the crystal's structure and ground state.", "Without a U, the gap in r²SCAN+rVV10 of a compound with moments on an open d shell can be several times too narrow.", "r²SCAN+rVV10 can choose the wrong magnetic order, or give one to a crystal that really has none."], "caution": "The crystal's structure or ground state is in some doubt; see the notes after the results.", "values": {"mean_charges_e": {"Cr": 1.22, "P": 0.37, "Se": -0.53}, "charges_of_unlike_sites_e": {"Se1": -0.61, "Se2": -0.6, "Se3": -0.43, "Se4": -0.59, "Se5": -0.47, "Se6": -0.47}, "mean_basin_volumes_Å3": {"Cr": 10.8, "P": 16.3, "Se": 27.9}}, "structure": {"cell": {"a": 6.213, "b": 7.341, "c": 9.872, "alpha": 80, "beta": 89.11, "gamma": 88.53}, "sites": [["Cr", "2i", 0.2427, 0.0675, 0.4084], ["Cr", "2i", 0.243, 0.4003, 0.0775], ["P", "2i", 0.2425, 0.9354, 0.8383], ["P", "2i", 0.2552, 0.6967, 0.7238], ["Se", "2i", 0.0724, 0.7132, 0.0333], ["Se", "2i", 0.0761, 0.1208, 0.6287], ["Se", "2i", 0.079, 0.3848, 0.3171], ["Se", "2i", 0.3791, 0.0629, 0.1615], ["Se", "2i", 0.4313, 0.4452, 0.8367], ["Se", "2i", 0.4319, 0.7617, 0.5208]], "relaxed_in": "r²SCAN+rVV10", "starting_structure": "a calculated one from the Open Quantum Materials Database"}, "ground_state": {"method": "r²SCAN+rVV10", "program": "our DFT code", "energy_above_hull_meV_per_atom": 24, "magnetic_order": "ferromagnetic"}, "notes_on_the_results": {"notes": ["The remaining notes are on the crystal's structure and ground state.", "The crystal's relaxation began in space group R-3 with 10 atoms in the primitive cell, and didn't keep that symmetry.", "The gap depends on the magnetic order: on the k-points of the final runs in r²SCAN+rVV10, an order with opposed spins at +18.6 meV per Cr has a gap about 0.5 eV wider than the given order's."]}, "run_times": {"this_property": ["Our DFT code, r²SCAN+rVV10 single point with Bader charges (40 atoms, 48 k-points, spin-polarised): 8.4 min on 16 vCPUs (Intel Xeon)."]}}